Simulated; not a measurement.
{"formula": "DySb", "space_group": "Fm-3m", "property": "optical response and colour of a metal", "method": {"name": "r²SCAN+rVV10", "program": "our DFT code", "known_error": "In our tests on 21 metals, its reflectance near 633 nm missed the measured one by 4 percentage points in the median, but by 19 to 28 in copper, TiN and AuAl₂, and in an earlier test by 38 in VN."}, "notes": ["The spectrum is that of independent particles, without local fields or spin–orbit coupling. The free electrons' damping isn't calculated, but taken as 0.1 eV. The transitions between bands are smeared by 0.1 eV, and their lifetimes, which would smooth peaks and dips, are left out.", "A reflectance is a flat surface's at normal incidence, and the colour is that of its mirror reflection in daylight. They and ε are means over polarisations. The film is free-standing and has that mean ε, and the sunlight is AM1.5G. The sphere is far smaller than the wavelength, and a value for a range is a mean over photon energy.", "The 4f electrons of Dy are held in the core, so every transition from or to them is missing.", "The lowest plasmon is taken as the first energy at which ε₁ rises through zero with an ε₂ under 2, or under 5 if that zero is sharp. The strongest peak of energy loss can lie far higher. Over 8 eV ε₁ often grazes zero, so the plasmon can be many eV wide, and another zero could have counted. Its energy hasn't been tested against measurement.", "The remaining notes are on the crystal's structure and ground state.", "Dy is calculated as trivalent, with its 4f electrons held in the core, so their moment and levels are left out. Its PAW file is pslibrary's, regenerated with an added f projector that was set by agreement with VASP.", "The ground state's values with spin–orbit coupling are our DFT code's without it, plus the changes that VASP finds in r²SCAN, since our DFT code can't add it with our PAW files that hold 4f electrons in the core."], "structure": {"cell": {"a": 6.157}, "sites": [["Dy", "4a", 0, 0, 0], ["Sb", "4b", 0.5, 0.5, 0.5]], "relaxed_in": "r²SCAN+rVV10", "starting_structure": "a measured one from the Crystallography Open Database"}, "values": {"unscreened_plasma_energy_of_free_electrons_eV": 2.44, "lowest_plasmon_eV": 15.35, "interband_onset_eV": null, "reflectance_percent": {"450 nm": 38, "550 nm": 38, "633 nm": 39, "650 nm": 39}, "permittivity_at_633_nm": {"ε1": 8.0, "ε2": 12}, "interband_ε2": {"0.5 eV": 3.3, "0.75 eV": 1.8, "1 eV": 12, "1.25 eV": 15, "1.5 eV": 13, "2 eV": 12, "3 eV": 11, "5 eV": 12}, "colour_CIELAB": {"L*": 68, "a*": 0, "b*": 1, "C*": 1}, "sunlight_absorbed_by_an_opaque_piece_percent": 60, "daylight_through_a_10_nm_film_percent": 36, "absorption_of_a_small_sphere_in_water_um2_per_um3": {"400 to 700 nm": 12, "700 to 1350 nm": 5.1}, "mean_interband_ε2_from_800_to_2500_nm": 9.5}, "ground_state": {"method": "r²SCAN+rVV10", "program": "our DFT code", "energy_above_hull_meV_per_atom": 0, "magnetic_order_without_4f_moments": "none"}, "notes_on_the_results": {"notes": ["The mean ε₁ first rises through zero at 0.58 eV, but with an ε₂ of 4.9 that is too damped to count as a plasmon. With such a loss a zero counts only if its width is under a fifth of its energy, and this one's width is 0.12 eV, which depends on the assumed damping. The lowest zero that is sharp, or has little loss, is the plasmon at 15.35 eV.", "Up to 8 eV, the mean ε₂ of the transitions between bands has local peaks of 16 at 1.2 eV and 8.9 at 7.3 eV. It is already over 1 at 0.3 eV, the lowest energy that is looked at, so no onset is given. A clear window, in which it stays under 1 just above the plasmon, is looked for only where the plasmon lies under 5 eV.", "Between 0.5 and 5 eV, a small sphere of it in water absorbs with its most prominent peak at 0.56 eV, where its cross-section for each volume is 9.9 μm² per μm³ and ε is −1.7 + 5.5i. By 5 eV that cross-section has risen further, to 41. The sphere's plasmon needs ε₁ near −3.5 and a small ε₂."]}, "run_times": {"this_property": ["Our DFT code, r²SCAN+rVV10 single point with independent-particle optics (2 atoms, 1,024 k-points, 22 empty bands): 16 s on 4 vCPUs (AMD EPYC)."]}}